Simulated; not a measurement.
{"formula": "Sr2Pd4Sb3As", "space_group": "P-4m2", "property": "Bader charges", "method": {"name": "r²SCAN, with Bader's analysis of the density", "program": "our DFT code", "known_error": "In our tests on over 100 crystals, our DFT code's and VASP's mean charges of an element differed by 0.01 e in the median, and by about 0.3 e at most, in perchlorates, where our DFT code's match a calculation with all the electrons."}, "notes": ["Sites are numbered by element in the order of the structure's list, and are given only where an element's atoms differ by 0.05 e or more.", "A Bader charge is not an oxidation state: in a salt it's usually smaller, and in an alloy it also counts how the atoms share the space.", "Our own script averages the atoms' charges, and gives any maximum of the density on a bond between two like atoms of a non-metal or metalloid to those atoms.", "Electrons between the atoms, as in an electride, count as an atom's unless the density has a maximum there.", "The values leave out spin–orbit coupling."], "values": {"mean_charges_e": {"Sr": 1.44, "Pd": -0.6, "Sb": -0.05, "As": -0.34}, "charges_of_unlike_sites_e": {"Pd1": -0.56, "Pd2": -0.56, "Pd3": -0.63, "Sb1": 0.06, "Sb2": -0.11}, "mean_basin_volumes_Å3": {"Sr": 19.3, "Pd": 22.0, "Sb": 25.9, "As": 22.5}}, "structure": {"cell": {"a": 4.637, "c": 10.539}, "sites": [["Sr", "2g", 0, 0.5, 0.2516], ["Pd", "1a", 0, 0, 0], ["Pd", "1b", 0.5, 0.5, 0], ["Pd", "2g", 0, 0.5, 0.6191], ["Sb", "1c", 0.5, 0.5, 0.5], ["Sb", "2g", 0, 0.5, 0.8698], ["As", "1d", 0, 0, 0.5]], "relaxed_in": "r²SCAN", "starting_structure": "a calculated one from the Alexandria database"}, "ground_state": {"method": "r²SCAN", "program": "our DFT code", "energy_above_hull_meV_per_atom": 12, "magnetic_order": "none"}, "run_times": {"this_property": ["Our DFT code, r²SCAN single point with Bader charges (10 atoms, 384 k-points): 46 s on 4 vCPUs (AMD EPYC)."]}}